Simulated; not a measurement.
{"material": "amorphous Be₀.₆P₀.₄O₁.₆ on SiGe₃", "family": "amorphous insulators on silicon, germanium and other cubic channels", "design": {"channel": "SiGe3", "host": "Be", "guest": "P", "share": 0.4, "nitrogen": 0}, "what": "one cell of amorphous Be₀.₆P₀.₄O₁.₆", "formula": "Be30O80P20", "method": "Quenched from the melt with the learned potential PET-MAD, which also gave the vibrations, and relaxed with its cell in r²SCAN (our DFT code). The gap with vibrations is from one snapshot, so its difference from the gap at rest is noisy. A gap is at Γ. It passes over one filled level for every 20 anions, and up to as many empty ones that are spread over fewer than ten atoms. The optical permittivity is from r²SCAN in VASP.", "check_against_measurements": {"summary": "This method failed its check, against internal photoemission from one group on 12 channels and photoemission from seven groups on silicon. Between channels, a change in the insulator's conduction edge over the channel's valence edge was 0.68 eV off (root mean square), where 0.5 was allowed and predicting no change gives 0.70. A change of insulator was 0.69 eV off for electrons, against 0.64, and 0.87 for holes, against 0.92. Without silica, both were about twice as far off as predicting no change. Against internal photoemission, the conduction edges of insulators other than silica lay 0.5 eV too low on silicon, on average, and 0.5 eV too high on germanium. Barriers for holes were 0.7 eV too high on average, and Al₂O₃'s and HfO₂'s on silicon 0.9 to 2.3 eV too high. Nine of the alloy channels weren't compared, SiGe among them. The channel's gap, which the barrier for electrons subtracts, is unchecked, as are the density, the permittivity and the bonds.", "properties": {}}, "caveats": ["By our own rule, a cell is partly crystallised if its cations' strongest Bragg peak is over half a perfect crystal's. Glassy ones have 0.15 to 0.4 of it, and some lie between.", "The hybrid's gaps of these glasses can miss those of real films by about 2 eV either way. Silica's is 9.9 eV against a measured 8.9 (Afanas'ev and Stesmans, 2000)."], "quench_ps": 15.3, "partly_crystallised": false, "density_g_cm3": 2.2, "optical_permittivity_zz": 2.209, "gap_ev": {"r2scan": 5.601, "hse06": 6.75, "dielectric_dependent_pbe0": 9.598, "dielectric_dependent_pbe0_with_vibrations": 9.588}, "cations": {"Be": {"anions_around": 3.367, "median_bond_angstrom": 1.562}, "P": {"anions_around": 4.0, "median_bond_angstrom": 1.523}}, "largest_force_left_ev_angstrom": 0.027, "structure_from_learned_potential": {"lattice_angstrom": [[11.819, 0.0, 0.0], [0.0, 11.819, 0.0], [0.0, 0.0, 11.819]], "sites_fractional": [["O", 0.7568, 0.3472, 0.8064], ["O", 0.3006, 0.2944, 0.4366], ["O", 0.1145, 0.8566, 0.0459], ["O", 0.4814, 0.4871, 0.7438], ["Be", 0.7196, 0.1546, 0.6691], ["O", 0.9983, 0.1439, 0.8487], ["O", 0.2354, 0.3635, 0.0957], ["O", 0.1797, 0.908, 0.274], ["O", 0.8436, 0.0991, 0.1234], ["Be", 0.7759, 0.6007, 0.6356], ["O", 0.9477, 0.4584, 0.4516], ["P", 0.2109, 0.6553, 0.8226], ["P", 0.8306, 0.6533, 0.0844], ["Be", 0.035, 0.4292, 0.5464], ["Be", 0.6302, 0.8847, 0.7847], ["Be", 0.5668, 0.5223, 0.651], ["O", 0.6975, 0.498, 0.6489], ["O", 0.2958, 0.9684, 0.5441], ["Be", 0.3315, 0.2794, 0.677], ["Be", 0.9925, 0.8218, 0.0817], ["O", 0.985, 0.8264, 0.2387], ["O", 0.9673, 0.6179, 0.3075], ["O", 0.6426, 0.0604, 0.3234], ["O", 0.1359, 0.157, 0.4321], ["Be", 0.3704, 0.9752, 0.4281], ["P", 0.6774, 0.2725, 0.8743], ["O", 0.6319, 0.1753, 0.7885], ["O", 0.3933, 0.3635, 0.2273], ["O", 0.7656, 0.917, 0.199], ["O", 0.8729, 0.7671, 0.4279], ["O", 0.0807, 0.6562, 0.7804], ["Be", 0.8949, 0.7282, 0.2904], ["O", 0.3288, 0.525, 0.444], ["O", 0.863, 0.3118, 0.1206], ["P", 0.317, 0.0462, 0.6416], ["Be", 0.8066, 0.2394, 0.4861], ["O", 0.4294, 0.2734, 0.7578], ["P", 0.2528, 0.1914, 0.3785], ["O", 0.6436, 0.082, 0.5852], ["O", 0.369, 0.1921, 0.1], ["Be", 0.135, 0.3638, 0.0156], ["P", 0.8549, 0.938, 0.717], ["O", 0.2195, 0.7093, 0.3432], ["O", 0.9851, 0.416, 0.2481], ["O", 0.7107, 0.9829, 0.005], ["O", 0.1799, 0.0697, 0.9316], ["Be", 0.4852, 0.3495, 0.3183], ["O", 0.7086, 0.8998, 0.4703], ["P", 0.588, 0.9214, 0.0158], ["O", 0.5103, 0.0092, 0.0686], ["O", 0.7879, 0.7059, 0.2027], ["O", 0.3697, 0.8601, 0.3347], ["P", 0.0876, 0.1676, 0.9362], ["O", 0.5697, 0.3381, 0.9061], ["P", 0.7805, 0.8069, 0.5119], ["O", 0.8714, 0.87, 0.5963], ["O", 0.1334, 0.4998, 0.3686], ["Be", 0.4878, 0.1671, 0.8052], ["O", 0.5684, 0.8965, 0.6684], ["O", 0.7491, 0.6602, 0.9923], ["Be", 0.3528, 0.4883, 0.7135], ["Be", 0.2234, 0.7801, 0.0329], ["O", 0.7622, 0.2676, 0.6071], ["O", 0.2921, 0.7723, 0.1526], ["O", 0.5029, 0.9653, 0.4742], ["O", 0.9313, 0.1944, 0.468], ["O", 0.6621, 0.2195, 0.1837], ["Be", 0.486, 0.7819, 0.3284], ["Be", 0.2282, 0.5857, 0.3788], ["O", 0.7613, 0.8771, 0.7775], ["O", 0.2116, 0.6757, 0.9485], ["Be", 0.624, 0.943, 0.3718], ["P", 0.0472, 0.9224, 0.3001], ["O", 0.6016, 0.8178, 0.0871], ["O", 0.0502, 0.7319, 0.5812], ["O", 0.5324, 0.2362, 0.3477], ["P", 0.6463, 0.1876, 0.3082], ["P", 0.4619, 0.5583, 0.4342], ["O", 0.0796, 0.3109, 0.567], ["Be", 0.17, 0.9452, 0.9775], ["Be", 0.4416, 0.1109, 0.0258], ["Be", 0.9833, 0.0796, 0.7357], ["O", 0.0197, 0.0365, 0.2505], ["O", 0.0476, 0.1635, 0.0591], ["O", 0.4507, 0.068, 0.6539], ["O", 0.4171, 0.1039, 0.8969], ["P", 0.0253, 0.6324, 0.6593], ["O", 0.8318, 0.0654, 0.697], ["O", 0.9507, 0.6969, 0.066], ["O", 0.5199, 0.4551, 0.3869], ["Be", 0.3088, 0.0335, 0.8844], ["P", 0.2657, 0.8059, 0.2723], ["O", 0.3296, 0.0911, 0.3733], ["Be", 0.6779, 0.8129, 0.2001], ["P", 0.5506, 0.9974, 0.5913], ["O", 0.5964, 0.8327, 0.3038], ["O", 0.8473, 0.52, 0.1212], ["O", 0.8999, 0.6128, 0.6783], ["P", 0.3133, 0.2883, 0.1626], ["O", 0.9738, 0.94, 0.7621], ["P", 0.0429, 0.1935, 0.5282], ["O", 0.4617, 0.6586, 0.3556], ["O", 0.2716, 0.1652, 0.641], ["O", 0.2867, 0.8986, 0.9349], ["O", 0.5038, 0.5852, 0.552], ["O", 0.9108, 0.9221, 0.0413], ["O", 0.2637, 0.5442, 0.7903], ["O", 0.7268, 0.7092, 0.5732], ["O", 0.3084, 0.3982, 0.6292], ["Be", 0.9873, 0.8185, 0.5054], ["Be", 0.2878, 0.8638, 0.8104], ["Be", 0.2991, 0.4049, 0.5041], ["O", 0.0368, 0.9126, 0.4272], ["P", 0.8081, 0.9755, 0.0955], ["O", 0.0834, 0.5259, 0.6166], ["O", 0.226, 0.2279, 0.2532], ["O", 0.2672, 0.7521, 0.7565], ["O", 0.7421, 0.2407, 0.3771], ["O", 0.0246, 0.4294, 0.0411], ["O", 0.0493, 0.1079, 0.6226], ["O", 0.5603, 0.8951, 0.892], ["O", 0.2861, 0.9848, 0.7526], ["Be", 0.4933, 0.3747, 0.8074], ["Be", 0.7647, 0.2208, 0.1019], ["O", 0.7312, 0.2165, 0.9733], ["O", 0.1446, 0.2807, 0.9147], ["Be", 0.9749, 0.1029, 0.1459], ["P", 0.9287, 0.4179, 0.1246], ["Be", 0.7432, 0.3749, 0.6788], ["P", 0.0053, 0.5043, 0.3456]]}, "structure_after_r2scan": {"lattice_angstrom": [[11.849, 0.006, 0.156], [0.006, 11.81, 0.093], [0.156, 0.093, 11.708]], "sites_fractional": [["O", 0.76, 0.349, 0.7988], ["O", 0.3047, 0.2932, 0.4346], ["O", 0.1137, 0.8557, 0.0459], ["O", 0.4812, 0.4893, 0.7377], ["Be", 0.7172, 0.1559, 0.6656], ["O", 0.0015, 0.1441, 0.849], ["O", 0.247, 0.3639, 0.0858], ["O", 0.178, 0.9087, 0.2724], ["O", 0.8408, 0.097, 0.1205], ["Be", 0.7764, 0.602, 0.641], ["O", 0.9459, 0.4604, 0.4621], ["P", 0.2106, 0.6568, 0.8228], ["P", 0.8318, 0.6494, 0.0887], ["Be", 0.0354, 0.4301, 0.5534], ["Be", 0.6248, 0.8845, 0.7849], ["Be", 0.5667, 0.5253, 0.6421], ["O", 0.6971, 0.4991, 0.6417], ["O", 0.2934, 0.9759, 0.5427], ["Be", 0.331, 0.282, 0.6817], ["Be", 0.9913, 0.8207, 0.0795], ["O", 0.9839, 0.8257, 0.2406], ["O", 0.9665, 0.6151, 0.3086], ["O", 0.6409, 0.0573, 0.3193], ["O", 0.1396, 0.1573, 0.4315], ["Be", 0.3706, 0.9777, 0.4253], ["P", 0.6789, 0.2768, 0.8709], ["O", 0.6308, 0.1801, 0.7878], ["O", 0.4019, 0.3579, 0.22], ["O", 0.7657, 0.9132, 0.2002], ["O", 0.8721, 0.7647, 0.4323], ["O", 0.0799, 0.6569, 0.7853], ["Be", 0.895, 0.7262, 0.2939], ["O", 0.3273, 0.5241, 0.44], ["O", 0.8664, 0.3082, 0.124], ["P", 0.3162, 0.0512, 0.6408], ["Be", 0.8097, 0.2389, 0.4804], ["O", 0.4264, 0.2774, 0.7644], ["P", 0.2562, 0.1928, 0.3752], ["O", 0.6437, 0.0807, 0.5835], ["O", 0.3706, 0.1862, 0.0991], ["Be", 0.1409, 0.3643, 0.0151], ["P", 0.8506, 0.9421, 0.7177], ["O", 0.2162, 0.7093, 0.3427], ["O", 0.98, 0.4104, 0.2588], ["O", 0.7084, 0.9812, 0.0061], ["O", 0.1815, 0.0713, 0.9318], ["Be", 0.4884, 0.3462, 0.3151], ["O", 0.7077, 0.8989, 0.4712], ["P", 0.5879, 0.9156, 0.0197], ["O", 0.5077, 0.001, 0.0742], ["O", 0.7881, 0.7022, 0.2079], ["O", 0.3673, 0.8605, 0.3338], ["P", 0.0888, 0.169, 0.9359], ["O", 0.5724, 0.3443, 0.904], ["P", 0.7797, 0.8081, 0.5162], ["O", 0.8696, 0.8742, 0.5965], ["O", 0.1314, 0.4981, 0.3703], ["Be", 0.4886, 0.1728, 0.8099], ["O", 0.5605, 0.8991, 0.6714], ["O", 0.7508, 0.6525, 0.9975], ["Be", 0.3532, 0.4899, 0.7103], ["Be", 0.2259, 0.7828, 0.0308], ["O", 0.7592, 0.2687, 0.5997], ["O", 0.294, 0.7759, 0.1505], ["O", 0.5021, 0.9653, 0.4734], ["O", 0.9362, 0.199, 0.4665], ["O", 0.6601, 0.2213, 0.1815], ["Be", 0.4827, 0.7816, 0.3252], ["Be", 0.2259, 0.585, 0.3782], ["O", 0.7552, 0.8804, 0.7776], ["O", 0.2126, 0.6759, 0.9495], ["Be", 0.6228, 0.9403, 0.3725], ["P", 0.0451, 0.9218, 0.3], ["O", 0.6044, 0.8116, 0.0916], ["O", 0.0478, 0.732, 0.5847], ["O", 0.5379, 0.2363, 0.3553], ["P", 0.6479, 0.1847, 0.3072], ["P", 0.4597, 0.5577, 0.4253], ["O", 0.0835, 0.3118, 0.5662], ["Be", 0.17, 0.9465, 0.9787], ["Be", 0.4419, 0.1027, 0.0278], ["Be", 0.9841, 0.0793, 0.7376], ["O", 0.0166, 0.036, 0.2499], ["O", 0.0468, 0.1644, 0.0599], ["O", 0.4488, 0.0742, 0.6475], ["O", 0.4206, 0.0993, 0.8978], ["P", 0.0235, 0.6322, 0.6656], ["O", 0.8288, 0.0693, 0.6968], ["O", 0.9505, 0.6954, 0.0669], ["O", 0.5181, 0.4542, 0.3796], ["Be", 0.3108, 0.0331, 0.8844], ["P", 0.2644, 0.807, 0.2714], ["O", 0.3324, 0.0923, 0.3648], ["Be", 0.6796, 0.8079, 0.2041], ["P", 0.5481, 0.9991, 0.59], ["O", 0.596, 0.8294, 0.3083], ["O", 0.8509, 0.5166, 0.1282], ["O", 0.8982, 0.6123, 0.6875], ["P", 0.319, 0.2873, 0.1574], ["O", 0.9676, 0.9416, 0.764], ["P", 0.0457, 0.1956, 0.5275], ["O", 0.4575, 0.6564, 0.3424], ["O", 0.2699, 0.1695, 0.6459], ["O", 0.2869, 0.8974, 0.9356], ["O", 0.5036, 0.5871, 0.5412], ["O", 0.9092, 0.9201, 0.0375], ["O", 0.2634, 0.5463, 0.7882], ["O", 0.726, 0.713, 0.5847], ["O", 0.3101, 0.3989, 0.6283], ["Be", 0.9853, 0.8186, 0.5089], ["Be", 0.2896, 0.8643, 0.8097], ["Be", 0.2993, 0.4032, 0.5022], ["O", 0.0348, 0.9123, 0.4286], ["P", 0.807, 0.9732, 0.0941], ["O", 0.0821, 0.5257, 0.6234], ["O", 0.2272, 0.2338, 0.2507], ["O", 0.2657, 0.755, 0.7539], ["O", 0.7488, 0.2309, 0.3704], ["O", 0.0318, 0.4279, 0.0511], ["O", 0.0491, 0.1081, 0.6223], ["O", 0.5588, 0.8894, 0.8968], ["O", 0.2881, 0.986, 0.753], ["Be", 0.4925, 0.3798, 0.8079], ["Be", 0.7651, 0.2213, 0.0994], ["O", 0.7333, 0.2211, 0.97], ["O", 0.1451, 0.2825, 0.9127], ["Be", 0.9703, 0.1051, 0.1477], ["P", 0.9316, 0.4143, 0.132], ["Be", 0.7427, 0.3763, 0.6703], ["P", 0.0035, 0.5025, 0.3514]]}, "run_times": ["r²SCAN and HSE06 on the channel's crystal in our DFT code (8 atoms): 227 s on 16 vCPUs (AMD EPYC).", "melt, quench and vibrations of the glass with PET-MAD, 6 runs (130 atoms): 2,276 to 2,643 s each on 4 vCPUs (Intel Xeon).", "r²SCAN relaxation of the glass in our DFT code, 6 runs (130 atoms): 268 to 477 s each on 16 vCPUs (Intel Xeon).", "levels of the glass in our DFT code, once with HSE06 and twice with dielectric-dependent PBE0, 6 runs (130 atoms): 238 to 381 s each on 16 vCPUs (AMD EPYC, Intel Xeon).", "melt and quench of the insulator on the channel with PET-MAD, 10 runs (247 atoms): 961 to 1,421 s each on 16 vCPUs (AMD EPYC, Intel Xeon).", "r²SCAN relaxation of the stack in our DFT code, 10 runs (247 atoms): 267 to 644 s each on 16 vCPUs (Intel Xeon)."]}